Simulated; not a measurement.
{"formula": "Ba3CrS5", "space_group": "P6_3/mcm", "property": "plasma frequency and Fermi velocity", "method": {"name": "r²SCAN+rVV10", "program": "The DFT code and BoltzTraP2 26.3.1", "known_error": "In our tests on 28 metals, its plasma frequencies missed the measured ones by 13% in the median and were mostly too high, most of all in the magnets Fe and FeSn, at 1.7 and 2.6 times the measured."}, "notes": ["BoltzTraP2 interpolated the bands from 168 irreducible k-points. The sums over the Fermi surface are at 300 K, without spin–orbit coupling. The plasma frequency is Drude's, unscreened. All electrons are taken to have one mean free path λ, which isn't calculated. Correlations that make electrons heavier are left out.", "These are the figures of the magnetic order that is given, and can change much with that order.", "The remaining notes are on the crystal's structure and ground state.", "Without a U, r²SCAN+rVV10 can turn an insulating sulfide or selenide with moments into a metal, as r²SCAN did GaV₄S₈ in our tests, though most such metals had no gap in HSE06 either.", "r²SCAN+rVV10 can give a metal moments that are too large, or that the real one lacks, and can choose the wrong order."], "caution": "Some of these results are doubtful; see the notes after them.", "values": {"plasma_frequency_eV": 2.64, "rms_fermi_velocity_1e5_m_per_s": 10.0, "resistivity_times_mean_free_path_1e-16_ohm_m2": 70.3, "lowest_plasma_frequency_eV": 0.03, "highest_plasma_frequency_eV": 4.58, "resistivity_times_mean_free_path_along_best_axis_1e-16_ohm_m2": 23.4, "resistivity_times_mean_free_path_along_worst_axis_1e-16_ohm_m2": null, "spin_polarisation_of_current_percent": -3}, "structure": {"cell": {"a": 9.159, "c": 6.05}, "sites": [["Ba", "6g", 0.3827, 0, 0.25], ["Cr", "2b", 0, 0, 0], ["S", "4d", "1/3", "2/3", 0], ["S", "6g", 0.788, 0, 0.25]], "relaxed_in": "r²SCAN+rVV10", "starting_structure": "a calculated one from the Materials Project"}, "ground_state": {"method": "r²SCAN+rVV10", "program": "dft", "energy_above_hull_meV_per_atom": 48, "magnetic_order": "ferrimagnetic"}, "notes_on_the_results": {"notes": ["The plasma frequency is 0.03 eV in the ab plane and 4.58 along c, with a root mean square of 2.64.", "The resistivity times λ is over 100000 × 10⁻¹⁶ Ω m² in the ab plane and 23.4 along c, with a harmonic mean of 70.3. A product of over 999 isn't given as a value, since it is only rough, and the k-mesh's noise can make it far too low.", "The mean plasma frequency is 1.84 eV for the majority spin and 1.89 eV for the minority spin, which add in squares. In these sums the two spins have 0.03 and 0.03 states per eV and atom, with root-mean-square velocities of 9.77 and 10.3 × 10⁵ m/s. With one relaxation time, the current's spin polarisation is 3%, in favour of the minority spin.", "A plasma frequency under 0.2 eV may be mostly the k-mesh's noise.", "Its free electrons move almost only along one direction. Such a metal often opens a gap by a Peierls distortion, which needs a larger cell or less symmetry than the relaxation allows.", "The remaining notes are on the crystal's structure and ground state.", "The crystal's relaxation began in space group P6_3cm with 18 atoms in the primitive cell, and ended within 0.03 Å of the higher symmetry of space group P6_3/mcm."]}, "run_times": {"this_property": ["r²SCAN+rVV10 single point with band energies, 5 runs (18 atoms, 288 k-points, spin-polarised): from 26 s (bands at 31 k-points) to 64 s (bands at 320 k-points) on 16 vCPUs (AMD EPYC), summing to 3.6 min.", "BoltzTraP2, band interpolation and Boltzmann transport, 3 runs (18 atoms, 4 bands): from 2 s (31 irreducible k-points) to 3 s (168 irreducible k-points) on 4 vCPUs (Intel Xeon), summing to 7 s.", "Together these used 59 vCPU-minutes."]}}